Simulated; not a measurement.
{"formula": "CuCl", "space_group": "F-43m", "property": "the elastic constants, and the bulk, shear and Young's moduli", "method": {"name": "small strains, starting from the crystal as relaxed in vdW-DF3-opt2", "program": "VASP 6.6.1", "run_in": "vdW-DF3-opt2", "as_run": ["VASP strained the relaxed crystal, in vdW-DF3-opt2."], "in_general": "The cell is strained slightly along each independent direction, its atoms are relaxed, and the elastic constants are read from the stresses, in the ground state's own method and magnetic order. The moduli are Hill's means for a dense polycrystal at 0 K. They say how a perfect crystal gives at first, and nothing of when it yields or breaks. Our DFT code, VASP or ABINIT gives the forces and stresses, and our own scripts fit the constants to them. Outside our DFT code they also relax the atoms, and they correct VASP's stress for its cutoff."}, "notes": ["VASP strained the relaxed crystal, in vdW-DF3-opt2."], "structure": {"cell": {"a": 5.365}, "sites": [["Cu", "4a", 0, 0, 0], ["Cl", "4c", 0.25, 0.25, 0.25]], "relaxed_in": "vdW-DF3-opt2", "starting_structure": "a measured one from the Crystallography Open Database"}, "values": {"bulk_modulus_in_GPa": 56, "shear_modulus_in_GPa": 8, "Young's_modulus_in_GPa": 23}, "notes_on_the_results": {"notes": ["Elastic constants in GPa (atoms relaxed under strains of about 1%): C₁₁ = 62.4, C₁₂ = 52.3, C₄₄ = 11.0.", "A polycrystal, by Hill's mean: bulk modulus 55.7 GPa, shear modulus 8.0 GPa, Young's modulus 22.9 GPa, Poisson's ratio 0.43."]}, "run_times": {"this_calculation": ["The learned potential PET-OMat, finite-difference Hessian to precondition DFT's relaxation, 3 runs (2 atoms): 1 to 11 s each on 4 vCPUs (AMD EPYC), summing to 22 s.", "VASP, vdW-DF3-opt2 relaxation in a fixed cell for the elastic constants, 3 runs (2 atoms, 11×11×11 k-mesh): from 23 s (1 step) to 46 s (2 steps) on 16 vCPUs (AMD EPYC), summing to 1.7 min.", "Together these used 29 vCPU-minutes."]}}